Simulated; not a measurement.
{"formula": "CuNiF5", "space_group": "P-1", "property": "band gap", "method": {"name": "HSE06, without phonons or spin–orbit coupling", "program": "dft", "known_error": "In our tests on 44 magnetic insulators of 3d metals, HSE06 missed the measured gap, mostly an edge of absorption, by 0.7 eV on average, and was usually too wide."}, "notes": ["Those differ slightly, which adds to the error of any difference between the runs, and can by itself fail a check.", "Whether the gap is direct is judged in the zone of the magnetic cell, which is twice as large as the crystal's primitive cell and folds its bands.", "HSE06 can hold up moments and open a false gap in a compound that is really a metal, as many with one d electron or a mixed valence are.", "The remaining notes are on the crystal's structure and ground state.", "r²SCAN+U can choose the wrong magnetic order, or give one to a crystal that really has none."], "caution": "The crystal's structure or ground state is in some doubt; see the notes after the results.", "values": {"band_gap_eV": 0.72, "gap_type": "direct", "least_direct_gap_eV": 0.72, "sizes_of_the_largest_moments_within_atomic_spheres_μB": {"Ni": 1.69}}, "structure": {"cell": {"a": 3.788, "b": 4.769, "c": 5.129, "alpha": 92.65, "beta": 102.57, "gamma": 107.26}, "sites": [["Cu", "1a", 0, 0, 0], ["Ni", "1g", 0, 0.5, 0.5], ["F", "1h", 0.5, 0.5, 0.5], ["F", "2i", 0.0967, 0.8545, 0.308], ["F", "2i", 0.2081, 0.7606, 0.853]], "relaxed_in": "r²SCAN+U (U = 2.4 eV on Ni)", "starting_structure": "a calculated one, made by putting other elements into a structure from the Materials Project or the Crystallography Open Database and relaxing it with the learned potential PET-OMat"}, "ground_state": {"method": "r²SCAN+U", "program": "dft", "energy_above_hull_meV_per_atom": 102, "band_gap_eV": 0.11, "magnetic_order": "antiferromagnetic", "kind_of_order_is_decided_in_this_method": false}, "notes_on_the_results": {"notes": ["The remaining notes are on the crystal's structure and ground state.", "The magnetic order is undecided, since the lowest states are too close to rank with confidence."]}, "run_times": {"this_property": ["HSE06 single point with band energies, 2 runs (14 atoms, 48 k-points, spin-polarised): 38 s (bands at 7 k-points) and 41 s (bands at 4 k-points) on 16 vCPUs (AMD EPYC).", "PBEsol+U single point, 2 runs (14 atoms, 16 k-points, spin-polarised): 7 to 9 s each on 4 vCPUs (AMD EPYC).", "PBEsol+U search for the lowest filling of the orbitals (14 atoms, 16 k-points, spin-polarised, light settings): 2.6 min on 4 vCPUs (AMD EPYC).", "HSE06 single point with band energies (14 atoms, 48 k-points, bands at 4 k-points, spin-polarised): 5.2 min on 16 vCPUs (AMD EPYC).", "Together these used 1.9 vCPU-hours."]}}